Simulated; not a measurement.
{"property": "adsorption energy", "adsorbate": "Ru(EtCp)2", "adsorbate_name": "bis(ethylcyclopentadienyl)ruthenium", "adsorbate_formula": "C14H18Ru", "surface": "bare α-Al₂O₃(0001)", "series": ["Adsorption of compounds of Ru on bare α-Al₂O₃(0001), changing the ligands", "Adsorption of Ru(EtCp)2 on bare oxides, changing the oxide", "Adsorption of Ru(EtCp)2 on α-Al₂O₃(0001), changing how the surface is ended"], "definition": "The energy of the slab with one adsorbate, less those of the relaxed clean slab and the free adsorbate, so that a negative one means binding. It has no zero-point, thermal or spin–orbit term.", "method": "Plane-wave PAW DFT, with a dipole correction and Gaussian smearing of 0.01 eV, extrapolated to none. r²SCAN+rVV10 relaxed the slabs at a cutoff of 570 eV with the Γ point. rev-vdW-DF2, RPBE-D3, HSE06-D3 and ωB97M-V are self-consistent single points on those structures, at 510 eV (570 for ωB97M-V). D3 is the dftd3 library's, with zero damping for RPBE and Becke–Johnson damping for HSE06. The free adsorbate is in a box, at Γ, relaxed from a conformer that the learned potential OrbMol chose. The DFT code's cutoffs are the middle of a smooth edge, and its single points have its search for lower electronic states. The slab's runs have no spin, and that with the adsorbate was tested for a magnetic state.", "slab": "The slab was cut from the bulk crystal, with 4 Al–O₃–Al layers, of which the lowest is held. Its back is bare and relaxed. Its cell has 56 Al and 84 O, and one adsorbate on one side, which is 0.73 per nm².", "search": "The learned potential PET-MAD with D3 and another learned potential proposed poses from 240 starts and 48 further moves. DFT took a few steps in 14 trials, and went on to relax 4. The search was for the whole molecule, and didn't look for its reactions, whose products may lie much lower. A further search with PET-MAD, from 80 more starts, let the molecule's ligands slip on its metal, and DFT's trials include its best whole poses. Starts were put in contact, so a barrier may lie between the gas and a structure here.", "known_errors": "Against 25 measured energies of small molecules on bare MgO, TiO₂ and ZnO, r²SCAN+rVV10 passed our check. It missed them by 0.12 eV on average (20% of their mean), always binding too strongly, and changes between like cases by 0.08 eV (23%). The other methods' errors in the energies were 9% in rev-vdW-DF2, 17% in RPBE-D3, 24% in HSE06-D3 and 19% in ωB97M-V. None of those adsorbates had Ru, so this case counts as unchecked. In 76 adsorptions of molecules on silicon and, less often, its oxide and nitride, mostly weak ones, the mean differences from our values corrected to CCSD(T) were 8% (0.05 eV) for r²SCAN+rVV10, 10% for rev-vdW-DF2, 12% for ωB97M-V, 15% for RPBE-D3 and 17% for HSE06-D3. In 70 random cases, two searches that were at least as thorough as this one differed by over 0.05 eV in five (by up to 1.2 eV, or about 50%), and in a sixth only one of them found a minimum with the molecule whole. So a lower structure is missed in a few per cent or more. In 25 cases, 1.3 to 2 times the area moved the energy by 0.02 eV on average (1%), and 0.19 at most. In 27 cases on nine crystalline faces, a slab half as thick again moved it by 0.01 eV on average (1%) and 0.08 at most, but on rutile TiO₂(110) the thickness moved it by up to 0.3 eV (12%).", "adsorption_energy_eV": {"r²SCAN+rVV10": -1.76, "rev-vdW-DF2": -1.49, "RPBE-D3": -1.68, "HSE06-D3": -2.02, "ωB97M-V": -1.84}, "agreement": "The 5 functionals agree on the sign. They span 0.53 eV, or 30% of r²SCAN+rVV10's value.", "log10_of_the_desorption_rate_per_s": {"about": "Only an estimate, which takes the binding energy for the barrier. Its prefactor of 1e16 per second is assumed, and could be off by two or three powers of ten. Each 0.1 eV of error in the energy is about another, and r²SCAN+rVV10 mostly binds too strongly, so the true rate is probably higher, and may lie outside the range. A reaction may come first.", "150 °C": {"r²SCAN+rVV10": -5, "range_over_the_functionals": [-8, -2]}, "300 °C": {"r²SCAN+rVV10": 1, "range_over_the_functionals": [-2, 3]}}, "in_r²SCAN+rVV10": {"geometry": {"about": "A bond here is a distance within 0.4 Å of the sum of two covalent radii, or 0.3 Å with H.", "binding": "Its Ru is bonded to 1 Al of the surface.", "bonds_to_the_surface": {"adsorbate Ru (which had bonds to 10 C) to surface Al (which had bonds to 3 O)": {"ang": [2.96], "bond_index_ICOBI": [0.29]}}, "height_of_its_lowest_C_over_the_outermost_Al_and_O_ang": 2.61, "its_most_changed_bonds_free_and_adsorbed_ang": {"Ru–C": [[2.177, 2.213], [2.178, 2.211], [2.18, 2.206], [2.188, 2.212]], "C–C": [[1.433, 1.419], [1.428, 1.439], [1.432, 1.441], [1.523, 1.531]], "C–H": [[1.091, 1.102], [1.091, 1.101], [1.097, 1.093], [1.079, 1.076]]}, "largest_move_in_the_slab_but_for_H_ang": {"Al": 0.46}, "shortest_distance_to_its_periodic_images_ang": 5.43}, "parts_of_the_energy_eV": {"straining_the_slab": 0.75, "straining_the_adsorbate": 0.39, "between_its_periodic_images_without_the_slab": -0.01, "joining_the_two_in_those_shapes": -2.89}, "rVV10's_term_within_the_whole_eV": -0.81, "bader_charges_e": {"net_on_the_adsorbate's_atoms": 0.04, "at_its_closest_bonds_before_and_after": {"adsorbate Ru (which had bonds to 10 C)": [0.66, 0.46], "surface Al (which had bonds to 3 O)": [2.55, 2.51]}}, "dipole_of_the_free_adsorbate_debye": 0.55, "shift_of_the_vacuum_level_on_adsorption_eV": -1.1, "other_relaxed_structures": [{"binding": "Its Ru is bonded to 1 Al of the surface.", "closest_bonds": ["adsorbate Ru (which had bonds to 10 C) to surface Al (which had bonds to 3 O), 2.87 Å"], "energy_from_the_same_zero_eV": -1.71}, {"binding": "1 of its C is bonded to 1 Al of the surface.", "closest_bonds": ["adsorbate C (which had bonds to 2 C, 1 H and 1 Ru) to surface Al (which had bonds to 3 O), 2.22 Å"], "energy_from_the_same_zero_eV": -1.53}], "structure": {"about": "In Å, from the slab's nearest atom, with z along the outward normal.", "cell_ang": [[12.576, 0.0, 0.0], [-6.288, 10.891, 0.0], [0.0, 0.0, 31.0]], "adsorbate": ["Ru -2.52 -2.31 3.54", "C -0.76 -2.17 4.79", "C -0.33 -2.44 3.46", "C 0.40 -3.65 3.00", "C 1.91 -3.43 2.82", "C -0.76 -1.32 2.66", "C -1.45 -0.39 3.50", "C -1.45 -0.92 4.82", "H -0.62 -2.83 5.64", "H 0.24 -4.46 3.71", "H -0.02 -3.97 2.04", "H 2.11 -2.53 2.22", "H 2.39 -4.33 2.41", "H 2.43 -3.24 3.77", "H -0.42 -1.08 1.66", "H -1.88 0.54 3.16", "H -1.92 -0.46 5.68", "C -3.83 -3.88 2.70", "C -3.49 -4.24 4.03", "C -2.82 -5.51 4.45", "C -2.25 -6.31 3.29", "C -3.99 -3.19 4.87", "C -4.64 -2.22 4.06", "C -4.54 -2.63 2.71", "H -3.61 -4.47 1.82", "H -2.03 -5.28 5.18", "H -3.55 -6.12 4.99", "H -1.55 -5.70 2.72", "H -3.05 -6.64 2.61", "H -1.73 -7.20 3.65", "H -3.87 -3.15 5.95", "H -5.12 -1.31 4.41", "H -4.95 -2.14 1.84"], "nearest_atoms_of_the_slab": ["O 0.00 0.00 0.00", "O -5.23 -1.07 0.01", "Al 2.19 -3.58 0.29", "O -0.78 -2.62 -0.01", "O -4.31 -5.71 0.00", "O 1.89 -1.94 -0.02", "O 0.90 -4.63 0.00", "O -3.56 -3.06 -0.04", "Al -2.30 -2.05 0.60", "O -6.17 -3.48 0.00", "Al 0.36 -1.54 -0.88", "O -1.68 -5.03 0.02", "Al -3.18 -4.59 -0.88", "O -2.56 -0.43 0.03", "O 3.75 -4.17 0.01", "Al -1.40 -6.70 0.13", "O -2.71 -7.76 0.01", "Al -5.90 -5.14 0.06", "Al -4.97 -2.54 -1.15", "Al -6.81 -0.47 -0.02", "Al 1.29 1.09 0.01", "Al -0.52 -4.08 -1.14", "O 2.80 -6.59 0.02", "Al -1.42 0.52 -1.12", "O 4.47 -1.55 0.01", "O -1.63 2.03 0.02", "Al -4.07 0.01 -0.83", "O 0.18 -7.28 0.02"]}}, "orbital_levels_from_the_vacuum_eV": {"about": "A thin slab's edges differ from a thick crystal's, and may be those of either face. An empty level within 1.2 eV of the vacuum is left out.", "r²SCAN+rVV10": {"clean_slab_over_the_whole_zone": {"highest_filled": -6.63, "lowest_empty": -1.29}, "free_adsorbate": {"highest_filled": -4.68}, "with_the_adsorbate_on_the_mesh": {"highest_filled": -4.9, "shares_of_those_on_the_adsorbate": [0.98]}}, "HSE06": {"clean_slab_over_the_whole_zone": {"highest_filled": -7.37}, "free_adsorbate": {"highest_filled": -5.44}, "with_the_adsorbate_on_the_mesh": {"highest_filled": -5.6, "shares_of_those_on_the_adsorbate": [0.97]}}}, "runs_below": "They are those on the slab with its adsorbate, and any that ran out of memory. The references' had like inputs, and are left out with their warnings. The first steps were stopped after six on purpose, which the DFT code can call a failure.", "run_times": ["run in the DFT code that needed more memory: 72 s on 8 vCPUs (AMD EPYC).", "relaxations with a learned potential, and not DFT (173 atoms): 63 s on one shared H100.", "search for poses with the learned potential PET-MAD-S 1.6.0 and D3, 2 runs (173 atoms): 1,752 to 1,867 s each on 16 vCPUs (AMD EPYC, Intel Xeon).", "r²SCAN+rVV10 first steps from several poses in the DFT code, 4 runs (173 atoms): 239 to 889 s each on 8 vCPUs (AMD EPYC, Intel Xeon).", "r²SCAN+rVV10 relaxation, 5 runs (173 atoms): 128 to 618 s each on 8 vCPUs (AMD EPYC).", "r²SCAN+rVV10 single point, 3 runs (173 atoms): 268 to 580 s each on 8 vCPUs (AMD EPYC).", "rev-vdW-DF2 and RPBE single points (173 atoms): 65 s on 8 vCPUs (AMD EPYC).", "HSE06 single point (173 atoms): 20 s on one H200.", "ωB97M-V single point (173 atoms): 28 s on one H200."]}